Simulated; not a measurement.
{"formula": "CoUO4", "space_group": "Imma", "property": "band gap", "method": {"name": "HSE06, without phonons or spin–orbit coupling, but for the values that name the coupling", "program": "dft", "known_error": "In our tests on 44 magnetic insulators of 3d metals, HSE06 missed the measured gap, mostly an edge of absorption, by 0.7 eV on average, and was usually too wide."}, "notes": ["Whether the gap is direct is judged in the zone of the magnetic cell, which is twice as large as the crystal's primitive cell and folds its bands.", "Excitations within a partly filled d shell can absorb light far below this gap.", "That is with the moments along c, and is only an estimate, since a magnet's band edges may be other states in the two methods.", "The remaining notes are on the crystal's structure and ground state.", "r²SCAN+U can choose the wrong magnetic order, or give one to a crystal that really has none."], "values": {"band_gap_eV": 2.87, "gap_type": "direct", "least_direct_gap_eV": 2.87, "band_gap_with_spin_orbit_eV": 2.62, "sizes_of_the_largest_moments_within_atomic_spheres_μB": {"Co": 2.59}}, "measured": ["Measured: ordered moment 4.06 μB (for Co, 4.2 K).", "Measured: ordered moment 4 μB (for Co, neutron powder diffraction at liquid-helium temperature)."], "structure": {"cell": {"a": 6.504, "b": 6.984, "c": 6.519}, "sites": [["Co", "4a", 0, 0, 0], ["U", "4e", 0, 0.25, 0.4707], ["O", "8h", 0, 0.0216, 0.6953], ["O", "8i", 0.2006, 0.25, 0.028]], "relaxed_in": "r²SCAN+U (U = 2.3 eV on Co and 1 eV on uranium)", "starting_structure": "a measured one from the Crystallography Open Database"}, "ground_state": {"method": "r²SCAN+U", "program": "dft", "energy_above_hull_meV_per_atom": 10, "band_gap_eV": 1.73, "band_gap_with_spin_orbit_eV": 1.48, "magnetic_order": "antiferromagnetic"}, "notes_on_the_results": {"notes": ["The gap with spin–orbit coupling is HSE06's, less the 0.25 eV that the coupling takes from the gap in r²SCAN+U on this structure."]}, "run_times": {"this_property": ["HSE06 single point with band energies (24 atoms, 30 k-points, bands at 4 k-points, spin-polarised): 8.3 min on 16 vCPUs (AMD EPYC)."]}}